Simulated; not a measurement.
{"formula": "Ir5Sn7", "space_group": "I4mm", "property": "relaxed structure and formation energy", "method": {"name": "r²SCAN", "program": "our DFT code", "known_error": "On alloys and other crystals with few anions or none in our tests, it missed measured formation enthalpies by 0.05 eV per atom and volumes by 1.5% on average."}, "notes": ["A learned potential took the relaxation's first steps, and DFT finished it. No distortion of lower symmetry was looked for, except any that an order of spins or orbitals brings, so the crystal may be unstable against one.", "The values with spin–orbit coupling rest on a further run, with no atom moved. All the others leave it out. In our tests on six compounds, our DFT code and VASP differed by 0.01 eV per atom on average in the coupling's effect on the formation energy.", "The hull is built from a list of measured and predicted phases of these elements, in the same method. Most of those were relaxed by a learned potential and then loosely by DFT, which in a few left the potential's cell as it was.", "In our tests the cohesive energies of 22 transition metals missed by 0.4 eV per atom on average, and a compound carries its elements' errors in proportion.", "The states at the Fermi level are averaged over about 0.1 eV.", "A label such as Ir1 counts that element's sites, in the structure's order.", "The formation energy is relative to fcc Ir and grey Sn.", "Our list of phases has no other structure of this formula, so none was compared.", "r²SCAN puts grey tin, the reference for Sn, about 0.1 eV per atom too far below white tin, the metal (against the real difference in Mehl et al., arXiv:2010.07168). So a metal's formation energy can be about 0.1 eV too high for each Sn atom, as our fit to measured intermetallics also finds, with a wide scatter. That changes its energy above the hull only where elemental Sn is a competing phase."], "structure": {"cell": {"a": 8.577, "c": 6.503}, "sites": [["Ir", "2a", 0, 0, 0], ["Ir", "8d", 0.2448, 0, 0.3243], ["Sn", "2a", 0, 0, 0.5998], ["Sn", "4b", 0, 0.5, 0.085], ["Sn", "8c", 0.2149, 0.2149, 0.9937]], "relaxed_in": "r²SCAN", "before_relaxation": {"source": "a calculated one from the Materials Project", "space_group": "I4mm", "cell": {"a": 8.59, "c": 6.515}, "sites": [["Ir", "2a", 0, 0, 0], ["Ir", "8d", 0.2448, 0, 0.3253], ["Sn", "2a", 0, 0, 0.6003], ["Sn", "4b", 0, 0.5, 0.0859], ["Sn", "8c", 0.2148, 0.2148, 0.9939]]}}, "values": {"formation_energy_eV_per_atom": -0.272, "energy_above_hull_meV_per_atom": 3, "cohesive_energy_eV_per_atom": 5.14, "band_gap_eV": 0.0, "states_at_fermi_level_per_eV_per_atom": 0.35, "unenhanced_sommerfeld_coefficient_mJ_per_K2_per_mol_of_atoms": 0.83, "density_g_per_cm3": 12.44, "volume_Å3_per_atom": 19.93, "magnetic_order": "none", "formation_energy_with_spin_orbit_eV_per_atom": -0.25, "band_gap_with_spin_orbit_eV": 0.0, "states_at_fermi_level_with_spin_orbit_per_eV_per_atom": 0.4, "dimensions_of_bonding": 3, "is_polar": true, "nearest_neighbours_Å": {"Ir–Sn": 2.6}, "neighbours": {"Ir1": "5 Sn (1 at 2.60 and 4 at 2.61 Å) and 4 Ir at 2.98 Å", "Ir2": "7 Sn at 2.69 to 2.84 Å and 3 Ir (2 at 2.97 and 1 at 2.98 Å)", "Sn1": "5 Ir (1 at 2.60 and 4 at 2.76 Å)", "Sn2": "4 Ir (2 at 2.69 and 2 at 2.77 Å) and 6 Sn (4 at 3.12 and 2 at 3.25 Å)", "Sn3": "5 Ir (1 at 2.61, 2 at 2.70 and 2 at 2.84 Å) and 4 Sn (2 at 3.12 and 2 at 3.36 Å)"}, "lowest_mixture_of_other_formulas": [{"formula": "IrSn", "space_group": "P6_3/mmc", "share_of_atoms": 0.5, "formation_energy_eV_per_atom": -0.253, "structure_is_from": "the Materials Project"}, {"formula": "IrSn2", "space_group": "Fm-3m", "share_of_atoms": 0.5, "formation_energy_eV_per_atom": -0.298, "structure_is_from": "the Materials Project"}], "energy_above_that_mixture_meV_per_atom": 3}, "notes_on_the_results": {"notes": ["The relaxed crystal is itself among the listed phases, one from the Materials Project, and the Materials Project or the COD lists a sample in its space group.", "No lower state came from starting with parallel spins."]}, "run_times": {"relaxation_and_ground_state": ["Our DFT code, r²SCAN single point, 5 runs (12 atoms): from 13 s (160 k-points, light settings) to 70 s (160 k-points, spin-polarised, light settings) on 4 vCPUs, summing to 3.1 min.", "Our DFT code, r²SCAN relaxation (12 atoms, 192 k-points, 7 steps): 33 s on 16 vCPUs (AMD EPYC).", "Our DFT code, r²SCAN single point with band energies (12 atoms, 192 k-points, bands at 94 k-points): 27 s on 16 vCPUs (AMD EPYC).", "Our DFT code, r²SCAN single point with density of states (12 atoms, 5×5×5 k-mesh, 10×10×10 k-mesh for the density of states): 21 s on 16 vCPUs (Intel Xeon).", "Our DFT code, r²SCAN+SOC single point with density of states (12 atoms, 5×5×5 k-mesh, 10×10×10 k-mesh for the density of states): 1.8 min on 16 vCPUs (AMD EPYC).", "Together these used 63 vCPU-minutes."]}}